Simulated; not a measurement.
{"formula": "CoInTiTe3", "space_group": "P2_1/m", "property": "effective masses", "method": {"name": "r²SCAN+rVV10 without spin–orbit coupling or phonons, as the bare bands' conductivity masses, averaged over each edge's carriers at 300 K", "program": "The DFT code and BoltzTraP2 26.3.1", "known_error": "We have no test on magnets, whose masses depend strongly on the functional."}, "notes": ["A carrier's mass is the harmonic mean over directions.", "The distance to the next band is the least at one k-point, among the states within 0.1 eV of the edge.", "The masses are averaged over magnetic domains.", "Spin–orbit coupling on its heavy atoms can change the masses markedly.", "The moments are held in their order, which a real crystal may have lost at 300 K. Another order, even of nearly the same energy, can halve or double a heavy mass.", "The remaining notes are on the crystal's structure and ground state.", "A non-collinear magnetic order, of which none was calculated, may be lower.", "r²SCAN's large moments can open a gap in a chalcogenide or pnictide of Fe, Co or Ni that is really a metal, as FeSe is, though a real gap may also be over twice as wide.", "r²SCAN+rVV10 can choose the wrong magnetic order, or give one to a crystal that really has none.", "r²SCAN puts the magnetic metals Cr, Fe and Co too low in energy beside many of their compounds, so this crystal's energy above the hull may be too high."], "caution": "Some of these results are doubtful; see the notes after them.", "values": {"electron_mass_mₑ": 2.3, "electron_masses_by_direction_mₑ": {"along b": 1.4, "at 4° from a": 2.1, "at 4° from the normal to the ab plane": 8.2}, "electron_density_of_states_mass_mₑ": 3.8, "effective_density_of_conduction_states_at_300_K_per_cm3": 1.8e+20, "distance_to_the_next_conduction_band_of_its_spin_eV": 0.0, "hole_mass_mₑ": 0.64, "hole_masses_by_direction_mₑ": {"at 3° from the normal to the bc plane": 0.44, "along b": 0.61, "at 3° from c": 1.2}, "hole_density_of_states_mass_mₑ": 1.1, "effective_density_of_valence_states_at_300_K_per_cm3": 2.9e+19, "distance_to_the_next_valence_band_of_its_spin_eV": 0.06}, "structure": {"cell": {"a": 8.399, "b": 3.873, "c": 10.568, "beta": 114.22}, "sites": [["Co", "2e", 0.0244, 0.25, 0.1028], ["In", "2e", 0.4845, 0.25, 0.7814], ["Ti", "2e", 0.9637, 0.25, 0.6809], ["Te", "2e", 0.2002, 0.25, 0.9466], ["Te", "2e", 0.2804, 0.25, 0.3437], ["Te", "2e", 0.8305, 0.25, 0.3822]], "relaxed_in": "r²SCAN+rVV10", "starting_structure": "a calculated one from the Alexandria database"}, "ground_state": {"method": "r²SCAN+rVV10", "program": "dft", "energy_above_hull_meV_per_atom": 122, "magnetic_order": "antiferromagnetic"}, "notes_on_the_results": {"notes": ["The gap of these bands, 0.13 eV, is well under HSE06's, 0.28, but HSE06 can overstate the gaps of such compounds, so either may be the nearer.", "The real crystal may be a metal, without these band edges.", "The magnetic cell is twice as large as the crystal's primitive cell. That folds the bands, so the next band can be the same one, brought from another wavevector.", "The remaining notes are on the crystal's structure and ground state.", "In its magnetic order, a distortion strains the crystal by up to 0.2% and shifts atoms by up to 0.01 Å, which is averaged out in the structure that is given.", "The ground state's band edges weren't searched for again with spin–orbit coupling, so its gap with that may be too wide."]}, "run_times": {"this_property": ["r²SCAN+rVV10 single point with band energies, 7 runs (24 atoms, 160 k-points, spin-polarised): from 2.5 min (bands at 80 k-points) to 7.2 min (bands at 265 k-points) on 16 vCPUs, summing to 33 min.", "BoltzTraP2, band interpolation and Boltzmann transport (24 atoms, 16 bands, 631 irreducible k-points): 42 s on 4 vCPUs (AMD EPYC).", "Together these used 8.9 vCPU-hours."]}}